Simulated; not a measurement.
{"formula": "Cr3Ga", "space_group": "Pm-3n", "property": "relaxed structure and ground state", "method": {"name": "B3LYP", "program": "dft", "in_general": "The crystal is relaxed with density functional theory in a plane-wave PAW code, using B3LYP, a hybrid functional that was fitted to molecules, with a fifth of exact exchange, with spin. DFT starts from a learned potential's guess (PET-MAD or PET-OMat) where that lies near the starting structure, and from the starting structure too where the guess goes far. A few collinear magnetic orders are tried wherever a moment survives, and the relaxation keeps the starting symmetry unless such an order lowers it. All this is at 0 K, for perfectly ordered crystals, without zero-point energy, spin–orbit coupling, a Hubbard U or long-range dispersion forces. Here r²SCAN relaxes each crystal first and searches its magnetic orders. B3LYP then relaxes it again on a coarser k-mesh, and its energy is corrected to the usual mesh by the change that r²SCAN shows between the two. In HSE06, where we tested it, that leaves an error of about 2 meV per atom in an insulator, and up to 20 in a metal. Where both functionals give a crystal no moments and a gap of over 0.15 eV, and r²SCAN shows that the coarser mesh displaces its structure, that is corrected in the same way.", "caveats": ["In a magnetic alloy or element, B3LYP has several states of the d orbitals, and one of lower symmetry may lie below this one. In our tests in HSE06 one did in four of eight such metals, by 0.04 to 0.21 eV per atom."]}, "notes": ["In a magnetic alloy or element, B3LYP has several states of the d orbitals, and one of lower symmetry may lie below this one. In our tests in HSE06 one did in four of eight such metals, by 0.04 to 0.21 eV per atom.", "B3LYP began from r²SCAN's result, and ran on a coarser k-mesh. Its energy is corrected to the usual mesh by the change that r²SCAN shows between the two, which in a metal leaves it uncertain by 5 to 20 meV per atom."], "caution": "Some of these results are doubtful; see the notes after them.", "structure": {"cell": {"a": 5.016}, "sites": [["Cr", "6c", 0.25, 0, 0.5], ["Ga", "2a", 0, 0, 0]], "relaxed_in": "B3LYP", "starting_structure": "a measured one from the Crystallography Open Database", "before_relaxation": {"space_group": "Pm-3n", "cell": {"a": 4.652}, "sites": [["Cr", "6c", 0.25, 0, 0.5], ["Ga", "2a", 0, 0, 0]]}}, "values": {"volume_Å3_per_atom": 15.78, "density_g_per_cm3": 5.94, "formation_energy_eV_per_atom": -0.012, "band_gap_eV": 0.0, "magnetic_order": "antiferromagnetic", "net_spin_moment_μB_per_formula_unit": 0.0, "largest_atomic_spin_moment_μB": 3.4}, "measured": ["Measured at an unlisted temperature: a = 4.652 Å (Girgis, Journal of the Less-Common Metals 65, 1, 1979; COD 1524415). The relaxed volume is 25.4% larger."], "notes_on_the_results": {"notes": ["Relaxed Cr₃Ga: space group Pm-3n, 8 atoms in the primitive cell, 15.78 Å³ per atom, 5.94 g/cm³", "Neighbours: Cr has 10 Cr (2 at 2.51 and 8 at 3.07 Å) and 4 Ga at 2.80 Å. Ga has 12 Cr at 2.80 Å [icosahedron].", "Formation energy: −0.012 eV per atom, from antiferromagnetic bcc Cr (space group Im-3m) and α-Ga (space group Cmce).", "Magnetism: antiferromagnetic, with no net moment. Spins are opposed in all of the Cr–Cr pairs at 2.51 Å and in half at 3.07 Å. The spins form alternating (111) layers, 1.4 Å apart. The moments within atomic spheres, whose radii are about 0.4 of each atom's shortest bond and so grow with it, are Cr ±3.40 μB. This order is the lowest that a search in r²SCAN found from 23 collinear starts. In r²SCAN itself, the best order with opposed spins lies 204 meV per Cr below parallel spins.", "This order shifts atoms by up to 0.09 Å, which is averaged out in the structure above.", "r²SCAN had relaxed the crystal to 14.34 Å³ per atom.", "Band gap (B3LYP): none, so it is a metal."]}, "run_times": {"this_calculation": ["r²SCAN single point, 26 runs: from 3 s (8 atoms, 432 k-points, light settings) to 54 s (8 atoms, 686 k-points, spin-polarised) on 4 vCPUs, summing to 7.6 min.", "r²SCAN single point, 9 runs (16 atoms, spin-polarised): from 7 s (5×5×5 k-mesh, light settings) to 18 s (384 k-points) on 16 vCPUs, summing to 94 s.", "r²SCAN relaxation (8 atoms, 500 k-points, 5 steps): 5 s on 4 vCPUs (AMD EPYC).", "r²SCAN relaxation, 6 runs (spin-polarised): from 12 s (8 atoms, 500 k-points, 2 steps) to 32 s (16 atoms, 6×6×6 k-mesh, 9 steps) on 16 vCPUs, summing to 2.2 min.", "B3LYP single point, 2 runs (8 atoms, 128 k-points, spin-polarised): 2.2 to 2.4 min each on 16 vCPUs (AMD EPYC).", "B3LYP relaxation (8 atoms, 128 k-points, spin-polarised, 6 steps): 8.4 min on 16 vCPUs (AMD EPYC).", "Together these used 5.0 vCPU-hours."]}}